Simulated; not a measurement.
{"formula": "Ca6N3HCl2", "space_group": "P-3m1", "property": "relaxed structure and formation energy", "method": {"name": "r²SCAN", "program": "dft", "known_error": "On compounds other than oxides and halides in our tests, it missed measured formation enthalpies by 0.06 eV per atom and volumes by 1.6% on average. Its competing phases and elements may have used any of our builds. Put on one zero, their energies agreed within 0.13 meV per atom in nine of ten, but about one magnetic run in fifty ended in another state."}, "notes": ["A learned potential took the relaxation's first steps, and DFT finished it. No distortion of lower symmetry was looked for, except any that an order of spins or orbitals brings, so the crystal may be unstable against one.", "The hull is built from a list of measured and predicted phases of these elements, in the same method. Most of those were relaxed by a learned potential and then loosely by DFT, which in a few left the potential's cell as it was.", "A label such as Ca1 counts that element's sites, in the structure's order.", "The formation energy is relative to fcc Ca, N₂ molecules, H₂ molecules and Cl₂ molecules.", "Our list of phases has no other structure of this formula, so none was compared.", "The gap in r²SCAN is typically 20 to 30% too narrow, by our tests."], "values": {"formation_energy_eV_per_atom": -1.533, "energy_above_hull_meV_per_atom": 2, "cohesive_energy_eV_per_atom": 4.18, "band_gap_eV": 2.62, "gap_is_direct": true, "least_direct_gap_eV": 2.62, "density_g_per_cm3": 2.73, "volume_Å3_per_atom": 17.94, "magnetic_order": "none", "dimensions_of_bonding": 3, "is_polar": false, "nearest_neighbours_Å": {"Ca–N": 2.42, "Ca–H": 2.67, "Ca–Cl": 2.94}, "neighbours": {"Ca1 and Ca2": "3 N at 2.42 Å and 3 Cl at 2.94 Å [CaN₃Cl₃ octahedron, angles 76 to 97°]", "Ca3": "3 N at 2.42 Å and 3 H at 2.67 Å [CaN₃H₃ octahedron, uneven bonds, angles 85 to 97°]", "N1 and N2": "6 Ca at 2.42 Å", "H": "6 Ca at 2.67 Å", "Cl": "6 Ca at 2.94 Å"}, "shortest_distances_of_other_pairs_Å": {"Ca–Ca": 3.22}, "lowest_mixture_of_other_formulas": [{"formula": "Ca2NCl", "space_group": "R-3m", "share_of_atoms": 0.667, "formation_energy_eV_per_atom": -1.828, "structure_is_from": "the Materials Project"}, {"formula": "Ca2NH", "space_group": "R-3m", "share_of_atoms": 0.333, "formation_energy_eV_per_atom": -0.949, "structure_is_by_analogy": true}], "energy_above_that_mixture_meV_per_atom": 2}, "structure": {"cell": {"a": 3.62, "c": 18.97}, "sites": [["Ca", "2c", 0, 0, 0.2832], ["Ca", "2d", "1/3", "2/3", 0.0648], ["Ca", "2d", "1/3", "2/3", 0.5874], ["N", "1a", 0, 0, 0], ["N", "2d", "1/3", "2/3", 0.3478], ["H", "1b", 0, 0, 0.5], ["Cl", "2d", "1/3", "2/3", 0.826]], "relaxed_in": "r²SCAN", "before_relaxation": {"source": "a calculated one, made by putting other elements into a structure from the Materials Project or the Crystallography Open Database and relaxing it with the learned potential PET-OMat", "space_group": "P-3m1", "cell": {"a": 3.641, "c": 19.139}, "sites": [["Ca", "2c", 0, 0, 0.2834], ["Ca", "2d", "1/3", "2/3", 0.0647], ["Ca", "2d", "1/3", "2/3", 0.5875], ["N", "1a", 0, 0, 0], ["N", "2d", "1/3", "2/3", 0.3478], ["H", "1b", 0, 0, 0.5], ["Cl", "2d", "1/3", "2/3", 0.826]]}}, "notes_on_the_results": {"notes": ["Through their 3 N and 3 Cl, Ca1 and Ca2 each share edges with 12 Ca, and corners with 6 Ca (Ca–N/Cl–Ca 180°). Through its 3 N and 3 H, Ca3 shares edges with 12 Ca, and corners with 6 Ca (Ca–N/H–Ca 180°).", "The Ca₂NH in the mixture lies 4 meV per atom below a measured form, which is in space group Fd-3m (COD 4030718).", "No moments survive from a start with parallel spins.", "The band gap is direct, at L."]}, "run_times": {"relaxation_and_ground_state": ["The learned potential PET-MAD, first guess at the structure, which DFT may not use (12 atoms): 14 s on 4 vCPUs (AMD EPYC).", "r²SCAN single point (12 atoms, 98 k-points, spin-polarised): 22 s on 4 vCPUs (Intel Xeon).", "r²SCAN relaxation (12 atoms, 98 k-points, 6 steps): 26 s on 4 vCPUs (Intel Xeon).", "r²SCAN relaxation (12 atoms, 200 k-points, 2 steps): 8 s on 16 vCPUs (Intel Xeon).", "r²SCAN single point with band energies, 2 runs (12 atoms, 98 k-points): 13 s (bands at 5 k-points) and 17 s (bands at 38 k-points) on 4 vCPUs.", "Together these used 8.3 vCPU-minutes."]}}